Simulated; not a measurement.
{"formula": "Sc5Ru6Sn", "space_group": "Cmmm", "property": "Mössbauer parameters", "of": {"nucleus": "119Sn"}, "method": {"name": "r²SCAN", "program": "dft", "known_error": "In our tests its isomer shifts missed 27 measured ones by 0.12 mm/s on average, and its splittings were typically a quarter off, and too large for tin(II)."}, "notes": ["The parameters are for atoms at rest. Velocities are for the γ ray of 23.87 keV. The splitting has the sign of eQVzz, for the excited level's tabulated quadrupole moment Q of −132 mb (Stone, IAEA, INDC(NDS)-0833, 2021).", "The isomer shift is against CaSnO₃ or SnO₂, from the density at the nucleus by a straight line that is fitted to the measured shifts of 27 sites. How well it ranks similar crystals hasn't been tested.", "Spin–orbit coupling is left out, which can move the gradients at and beside Sn. In our tests it moved some heavy elements' by next to nothing, and Bi's in Bi₂Se₃ by over half."], "structure": {"cell": {"a": 4.517, "b": 13.522, "c": 6.394}, "sites": [["Sc", "2a", 0, 0, 0], ["Sc", "4i", 0, 0.3345, 0], ["Sc", "4j", 0, 0.3346, 0.5], ["Ru", "4l", 0, 0.5, 0.249], ["Ru", "8n", 0, 0.1663, 0.2495], ["Sn", "2d", 0, 0, 0.5]], "relaxed_in": "r²SCAN", "starting_structure": "a calculated one from the Alexandria database"}, "values": {"sites": {"Sn": {"isomer_shift_mm_per_s": 1.29, "quadrupole_splitting_mm_per_s": 0.06, "Vzz_1e21_V_per_m2": -0.62, "asymmetry": 0.7, "Vzz_axis": "along b"}}}, "ground_state": {"method": "r²SCAN", "program": "dft", "energy_above_hull_meV_per_atom": 8, "magnetic_order": "none"}, "notes_on_the_results": {"notes": ["By Löwdin's projections, Sn's valence shell holds 1.25 s and 2.84 p electrons, of which the p orbital along the axis of Vzz holds 0.95 electrons, and the two across it 0.94 each on average. These counts move charge from anions to cations, so they compare only between sites with like neighbours, and to about 0.03 electron. In our tests an imbalance of under 0.2 electron followed the gradient poorly. In a few test crystals an s electron was worth about +3.6 mm/s of shift, and a p electron −0.4."]}, "run_times": {"this_property": ["r²SCAN single point with electric field gradients, 2 runs (12 atoms): 10 s (480 k-points) and 19 s (960 k-points) on 16 vCPUs (AMD EPYC).", "r²SCAN single point (12 atoms, 480 k-points): 13 s on 16 vCPUs (AMD EPYC).", "Together these used 11 vCPU-minutes."]}}